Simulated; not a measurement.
{"formula": "AgMgZnF6", "space_group": "C2/c", "property": "refractive index and optical absorption", "method": {"name": "r²SCAN by independent particles, moved to HSE06's gap, without excitons, local fields, phonons or spin–orbit coupling", "program": "dft", "known_error": "We have no test on magnets, and in our tests on 54 other crystals with direct gaps over 1.2 eV, it missed the refractive index measured below the gap by 3% on average."}, "notes": ["The onsets share the error of HSE06's gap. We have no test on such magnets, and in our tests on 44 magnetic insulators of 3d metals HSE06 missed the measured gap by 0.7 eV on average.", "The remaining notes are on the crystal's structure and ground state.", "r²SCAN can choose the wrong magnetic order, or give one to a crystal that really has none."], "caution": "Some of these results are doubtful; see the notes after them.", "values": {"refractive_index_at_long_wavelengths": 1.64, "electronic_permittivity": 2.69, "refractive_index_at_589_nm": 1.73, "refractive_index_at_589_nm_by_polarisation": {"at 33° from a": 1.7, "along b": 1.7, "at 34° from c": 1.8}, "birefringence_at_long_wavelengths": 0.074, "birefringence_at_589_nm": 0.096, "abbe_number": 5.2, "onset_of_direct_absorption_at_1_per_μm_eV": 2.79, "onset_above_band_gap_eV": 0.05, "onset_of_direct_absorption_at_10_per_μm_eV": 2.87, "direct_absorption_at_589_nm_per_μm": 0, "efficiency_of_an_ideal_solar_cell_0.5_μm_thick_by_direct_absorption_percent": 7.1}, "structure": {"cell": {"a": 5.16, "b": 9.247, "c": 9.407, "beta": 91.7}, "sites": [["Ag", "4a", 0, 0, 0], ["Mg", "4e", 0, 0.3504, 0.25], ["Zn", "4e", 0, 0.6827, 0.25], ["F", "8f", 0.1575, 0.4879, 0.8629], ["F", "8f", 0.1826, 0.1537, 0.869], ["F", "8f", 0.1876, 0.2019, 0.3577]], "relaxed_in": "r²SCAN", "starting_structure": "a calculated one from the Alexandria database"}, "ground_state": {"method": "r²SCAN", "program": "dft", "energy_above_hull_meV_per_atom": 47, "magnetic_order": "antiferromagnetic"}, "notes_on_the_results": {"notes": ["Every transition is moved up by 1.82 eV, which makes the least direct gap 2.79 eV, as in HSE06. The band gap in HSE06 is 2.74 eV, and without phonons nothing is absorbed between the two.", "The transition across r²SCAN's least direct gap is forbidden or nearly so: its Kane energy 2|p|²/m is under 0.01 eV. No transition at that point up to 3.0 eV higher has a mean Kane energy of 1 eV. But absorption is strong just above that gap, so the transition across the least direct gap doesn't describe the edge.", "The polarisations' onsets lie close together: their spread, from where one reaches 1 per μm to where all do, is 0.04 eV.", "Up to 10 eV, the mean ε₂, smoothed by 0.1 eV, has 5 peaks, of which the lowest in energy and the most prominent are 2.1 at 3.0 eV, 1.6 at 3.6 eV, 1.0 at 4.2 eV and 1.9 at 5.8 eV.", "Sunlight (AM1.5G) offers 3.6 mA/cm² above the band gap of 2.74 eV, of which a film 500 nm thick on a mirror, with no reflection at its front, absorbs 3.1. With only the radiative loss of a perfect absorber with that gap, a film's efficiency would be 7.1%. That is as uncertain as the absorption near the edge.", "The shift exceeds the gap that it corrects, so the strength of the absorption near the edge is uncertain. Where that absorption is strong, the index is uncertain too, even at long wavelengths. In a magnet one shift for all transitions is crude, and those within an ion's own shell, which colour many such crystals, are missing.", "The remaining notes are on the crystal's structure and ground state.", "The crystal's relaxation began in space group P-31c with 18 atoms in the primitive cell, and didn't keep that symmetry.", "Against the structure on which the magnetic orders were first compared, the lowest one's relaxation strains the crystal by up to 2.2% and shifts atoms by up to 0.24 Å.", "Without a U, the gap in r²SCAN of a compound with moments on an open d shell can be several times too narrow."]}, "run_times": {"this_property": ["HSE06 single point with band energies (36 atoms, 16 k-points, bands at 4 k-points, spin-polarised): 69 s on 16 vCPUs (AMD EPYC).", "r²SCAN single point with independent-particle optics (36 atoms, 384 k-points, 266 bands, k·p interpolation between the k-points, spin-polarised): 6.2 min on 16 vCPUs (AMD EPYC).", "r²SCAN single point with independent-particle optics (36 atoms, 384 k-points, 1 k-point for the optics, 45 empty bands, spin-polarised): 2.7 min on 16 vCPUs (AMD EPYC).", "Together these used 2.7 vCPU-hours."]}}